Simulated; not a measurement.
{"formula": "Sr2Mn3(HPO4)2(PO4)2", "space_group": "P2_1/c", "property": "lattice thermal conductivity", "of": {"temperature_K": 600}, "method": {"name": "the phonons' Boltzmann equation with three-phonon, four-phonon and isotope scattering but none by spins, and wave-like tunnelling between branches, on forces from r²SCAN+U", "program": "The DFT code, phono3py 4.13 and FourPhonon 1.3, with our own scripts for the force constants", "known_error": "In our tests near 300 K, some in PBEsol, crystals that were too anharmonic for this method or had imaginary modes came out at 0.3 to 4 times the measured value."}, "notes": ["The forces are those of the antiferromagnetic state that was calculated, at 0 K. Heat that the spins carry is left out, and so is their scattering of phonons. That scattering would lower the lattice's part, above all where the spins are disordered. In our test at 300 K, MnF₂, MnO and MnTe, and NiO and Fe₂O₃ with a U, came out at 0.7 to 1.4 times their measured conductivities, but Cr₂O₃ at 3.4 times.", "An element's sites are numbered in the order in which the structure lists them.", "Wavevectors q are in the reciprocal axes of the conventional cell.", "The remaining notes are on the crystal's structure and ground state.", "In our tests on oxides of divalent Mn or Ni, the gap in r²SCAN with a U was mostly too narrow, by up to 1.8 eV.", "r²SCAN+U can choose the wrong magnetic order, or give one to a crystal that really has none."], "caution": "Some of these results are doubtful; see the notes after them.", "structure": {"cell": {"a": 7.86, "b": 8.758, "c": 9.655, "beta": 101.67}, "sites": [["Sr", "4e", 0.4265, 0.0231, 0.2662], ["Mn", "2a", 0, 0, 0], ["Mn", "4e", 0.106, 0.6437, 0.0952], ["H", "4e", 0.3954, 0.1575, 0.9285], ["P", "4e", 0.144, 0.2029, 0.7305], ["P", "4e", 0.3503, 0.7155, 0.438], ["O", "4e", 0.0601, 0.1799, 0.8601], ["O", "4e", 0.063, 0.0945, 0.6091], ["O", "4e", 0.1205, 0.1293, 0.1849], ["O", "4e", 0.2427, 0.6246, 0.5244], ["O", "4e", 0.299, 0.6965, 0.2783], ["O", "4e", 0.3419, 0.1715, 0.7746], ["O", "4e", 0.3513, 0.6167, 0.9855], ["O", "4e", 0.4563, 0.1547, 0.0331]], "relaxed_in": "r²SCAN+U (U = 1.7 eV on Mn)", "starting_structure": "a measured one from the Crystallography Open Database"}, "values": {"conductivity_W_per_m_K": null}, "ground_state": {"method": "r²SCAN+U", "program": "dft", "energy_above_hull_meV_per_atom": 0, "magnetic_order": "antiferromagnetic"}, "notes_on_the_results": {"notes": ["The conductivity isn't settled, since at 600 K the calculated widths of its phonons are on average 12.1% of their frequencies, and we trust this perturbation theory only up to 8%. Without four-phonon scattering, whose calculated rates are unsure once they are so high, the mean width would be 6.5%. The fitted force constants give no imaginary phonon.", "The solution itself came to 1.01 W/(m K), as a mean over directions. That and the figures below may be far off, and count as no values. In our tests, crystals that were too anharmonic mostly came out at 0.4 to 0.9 times their measured conductivities, but CuI at 4 times. The force constants were fitted to the forces in 70 randomly displaced supercells, with Born charges found by perturbation theory with PBEsol+U, on the crystal as relaxed in that, with a U of 3.9 eV on Mn.", "By direction, the solution came to 0.95 W/(m K) along a, 0.84 along b and 1.17 along c, and its principal values are 0.84, 0.89 and 1.30. The lowest lies along b.", "The heat capacity is 2.90 MJ/(m³ K). In displacements as large as classical thermal motion's, the cubic forces are 20% of the harmonic ones. The strongest bonds set that figure, which says little of a loosely held atom. Over all the modes, most of which carry little heat, the phonons' widths are on average 12.1% of their frequencies, and would be 6.5% without four-phonon scattering. Four-phonon collisions make 28% of the scattering of those that carry the heat.", "Half of the heat is carried by phonons below 48 cm⁻¹, and nine tenths below 327, in a spectrum that reaches 2619 and whose widest gap runs from 1337 to 2537. Half is carried by free paths of over 3.0 nm, in modes that hold 0.45% of the heat capacity. Half is carried by phonons that are faster than 2.6 km/s, and half by those that live longer than 0.97 ps. These medians follow whichever modes still carry the heat, so more scattering can raise them.", "By frequency, in steps of 100 cm⁻¹ from zero, the shares of the heat are 69, 12, 8, 2, 2 and 3%, with 5% above 600. By branch, counted from the lowest at each wavevector, the first 6 carry 23, 25, 14, 1, 2 and 1%, and the other 156 together 35%.", "These are the 8 modes with the largest shares of the heat on this mesh of 75 wavevectors, each with its number of equivalent wavevectors, its frequency, speed and lifetime, and their joint share: branch 3 at q = (1/5, 0, 0), ×2, 47 cm⁻¹, 5.2 km/s, 2.6 ps, 7.9%; branch 1 at q = (1/5, 0, 0), ×2, 26 cm⁻¹, 2.9 km/s, 4.0 ps, 3.7%; branch 2 at q = (0, 1/5, 0), ×2, 25 cm⁻¹, 3.2 km/s, 3.7 ps, 3.5%; branch 2 at q = (1/5, 1/5, 0), ×4, 40 cm⁻¹, 3.2 km/s, 1.6 ps, 3.3%; branch 3 at q = (1/5, 1/5, 0), ×4, 60 cm⁻¹, 4.1 km/s, 0.97 ps, 3.1%; branch 1 at q = (0, 1/5, 1/3), ×4, 39 cm⁻¹, 2.8 km/s, 1.6 ps, 3.1%; branch 2 at q = (1/5, 0, 0), ×2, 29 cm⁻¹, 3.2 km/s, 2.6 ps, 3.0%; branch 2 at q = (1/5, 1/5, −1/3), ×4, 46 cm⁻¹, 2.8 km/s, 1.5 ps, 2.6%. The modes nearest Γ also stand for the longer waves that the mesh misses, so their shares, and those of the lowest frequencies, depend on the mesh. The four-phonon rates are sampled at random, so the lifetime and share of a mode that is scattered mostly that way can be far off.", "It would be 13% higher without four-phonon scattering, the same with one isotope of each element, and the same by relaxation times. Tunnelling between modes gives 75% of it, or 0.76 W/(m K), which is left out of the shares of the heat above. Our own correction for the longest sound waves, which phono3py's mesh samples poorly, gives 5% of the conductivity. In grains of 100 nm, whose walls scatter every phonon, it is 1.00 W/(m K), or 99% as much. That includes 0.76 W/(m K) of tunnelling, which was calculated again with the walls' scattering added to the modes' widths. Of the heat in those grains, tunnelling aside, half is carried below 49 cm⁻¹ and nine tenths below 333, and the lowest three branches carry 60%. With tunnelling, the conductivity within such a grain is 0.93 W/(m K) along a, 0.83 along b and 1.17 along c. Tunnelling isn't calculated again for the mean values without four-phonon scattering and with one isotope of each element, but is held at 0.76 W/(m K).", "By the fitted force constants, the lowest optical mode at Γ is 68 cm⁻¹, with 56% of its kinetic energy on Sr, 19% on O and 18% on Mn (18% on Mn2); and the lowest mode of the waves that double the cell, at q = (0, 1/2, 0), is 50 cm⁻¹, moving the atoms mostly along a, with 31% of its kinetic energy on Sr, 30% on O, 25% on Mn (20% on Mn2) and 13% on P. A mode can be low because its atoms are heavy, so these shares needn't show which atom is held most loosely.", "At 600 K its phonons are strongly damped. Heat then also shifts their frequencies, which is left out, and can change the value by a third or more. Hydrogen's zero-point motion is large, and its effect on the force constants is left out. In our test, r²SCAN gave LiH 1.5 times its measured conductivity, and NaH 3 times a pressed pellet's.", "A separate calculation of its harmonic spectrum, by frozen waves, found no imaginary mode at its own wavevectors.", "The remaining notes are on the crystal's structure and ground state.", "In rougher runs, whose k-points may differ, another magnetic order lies only 2.7 meV per Mn above the one that is given, and has a gap in r²SCAN+U that is about 0.4 eV narrower."]}, "run_times": {"this_property": ["Drawing of randomly displaced supercells: 10 s on 4 vCPUs (Intel Xeon).", "r²SCAN+U single point, 74 runs (spin-polarised): from 18 s (162 atoms, 2 k-points) to 5.0 min (270 atoms, 4 k-points) on 16 vCPUs, summing to 1.9 h.", "PBEsol+U single point, 2 runs (54 atoms, spin-polarised): 20 s (18 k-points) and 45 s (60 k-points) on 16 vCPUs.", "PBEsol+U relaxation (54 atoms, 18 k-points, spin-polarised, 9 steps): 35 s on 16 vCPUs (Intel Xeon).", "PBEsol+U single point with band energies, 2 runs (54 atoms, 60 k-points, spin-polarised): 95 s (bands at 36 k-points) and 3.6 min (bands at 95 k-points) on 16 vCPUs (Intel Xeon).", "PBEsol+U DFPT permittivity and Born charges with their ground state (54 atoms, 18 k-points, further k-points of its own for the field's response, spin-polarised): 3.5 min on 16 vCPUs (Intel Xeon).", "phono3py and FourPhonon, phonon Boltzmann transport with three-phonon scattering and randomly sampled four-phonon processes, after a fit of force constants to given forces (54 atoms, 75 three-phonon q-points): 28 min on 16 vCPUs (AMD EPYC).", "Together these used 40 vCPU-hours."]}}